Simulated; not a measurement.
{"formula": "Nb5Ge2As", "space_group": "I4/mcm", "property": "plasma frequency and Fermi velocity", "method": {"name": "r²SCAN", "program": "The DFT code and BoltzTraP2 26.3.1", "known_error": "In our tests on 28 metals, its plasma frequencies missed the measured ones by 13% in the median and were mostly too high, most of all in the magnets Fe and FeSn, at 1.7 and 2.6 times the measured."}, "notes": ["BoltzTraP2 interpolated the bands from 1352 irreducible k-points. The sums over the Fermi surface are at 300 K, without spin–orbit coupling. The plasma frequency is Drude's, unscreened. All electrons are taken to have one mean free path λ, which isn't calculated. Correlations that make electrons heavier are left out."], "structure": {"cell": {"a": 6.671, "c": 12.024}, "sites": [["Nb", "4c", 0, 0, 0], ["Nb", "16l", 0.162, 0.662, 0.1521], ["Ge", "8h", 0.3649, 0.8649, 0], ["As", "4a", 0, 0, 0.25]], "relaxed_in": "r²SCAN", "starting_structure": "a calculated one from the Alexandria database"}, "values": {"plasma_frequency_eV": 4.55, "rms_fermi_velocity_1e5_m_per_s": 5.14, "resistivity_times_mean_free_path_1e-16_ohm_m2": 12.6, "lowest_plasma_frequency_eV": 4.48, "highest_plasma_frequency_eV": 4.69, "resistivity_times_mean_free_path_along_best_axis_1e-16_ohm_m2": 12.5, "resistivity_times_mean_free_path_along_worst_axis_1e-16_ohm_m2": 12.7}, "ground_state": {"method": "r²SCAN", "program": "dft", "energy_above_hull_meV_per_atom": 36, "magnetic_order": "none"}, "notes_on_the_results": {"notes": ["The plasma frequency is 4.48 eV in the ab plane and 4.69 along c, with a root mean square of 4.55. On their own k-mesh, these sums have 0.50 states per eV and atom at the Fermi level.", "The resistivity times λ is 12.7 × 10⁻¹⁶ Ω m² in the ab plane and 12.5 along c, with a harmonic mean of 12.6."]}, "run_times": {"this_property": ["r²SCAN single point with band energies, 10 runs (16 atoms, 200 k-points): from 9 s (bands at 38 k-points) to 74 s (bands at 320 k-points) on 16 vCPUs, summing to 5.8 min.", "BoltzTraP2, band interpolation and Boltzmann transport, 5 runs (16 atoms, 8 bands): from 4 s (38 irreducible k-points) to 14 s (1,352 irreducible k-points) on 4 vCPUs (AMD EPYC), summing to 34 s.", "Together these used 96 vCPU-minutes."]}}